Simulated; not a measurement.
{"formula": "Y2OS2", "space_group": "P2_1/c", "property": "electric field gradients and quadrupole couplings", "method": {"name": "r²SCAN", "program": "dft", "known_error": "In our tests on 74 crystals, 83 quadrupole couplings of various elements lay typically 10% from the measured ones, and within 25% four times in five, though small ones can be far off."}, "notes": ["The gradients are for atoms at rest. Vzz is the tensor's principal value of largest size. A coupling is the size of eQVzz/h, for the isotope's tabulated quadrupole moment Q (Stone, IAEA, INDC(NDS)-0833, 2021). A site's number counts its element's sites in the structure's order.", "The remaining notes are on the crystal's structure and ground state.", "The gap in r²SCAN is typically 20 to 30% too narrow, by our tests."], "caution": "The crystal's structure or ground state is in some doubt; see the notes after the results.", "structure": {"cell": {"a": 8.282, "b": 6.888, "c": 6.867, "beta": 99.46}, "sites": [["Y", "4e", 0.0759, 0.1446, 0.322], ["Y", "4e", 0.3611, 0.5543, 0.2499], ["O", "4e", 0.1166, 0.087, 0.6495], ["S", "4e", 0.1801, 0.6334, 0.5759], ["S", "4e", 0.4242, 0.2233, 0.4695]], "relaxed_in": "r²SCAN", "starting_structure": "a measured one from the Crystallography Open Database"}, "values": {"sites": {"Y1": {"Vzz_1e21_V_per_m2": -12.6, "asymmetry": 0.3}, "Y2": {"Vzz_1e21_V_per_m2": -7.8, "asymmetry": 0.43}, "O": {"Vzz_1e21_V_per_m2": -0.99, "asymmetry": 0.46, "Vzz_axis": "at 53° to its shortest bond (to Y)", "isotope": "17O", "quadrupole_coupling_size_MHz": 0.611, "highest_NQR_line_MHz": 0.176}, "S1": {"Vzz_1e21_V_per_m2": 1.79, "asymmetry": 0.17, "isotope": "33S", "quadrupole_coupling_size_MHz": 3.0, "highest_NQR_line_MHz": 1.51}, "S2": {"Vzz_1e21_V_per_m2": -2.68, "asymmetry": 0.77, "isotope": "33S", "quadrupole_coupling_size_MHz": 4.5, "highest_NQR_line_MHz": 2.46}}}, "ground_state": {"method": "r²SCAN", "program": "dft", "energy_above_hull_meV_per_atom": 11, "magnetic_order": "none"}, "notes_on_the_results": {"notes": ["By Löwdin's projections, O's p orbital along the axis of Vzz holds 1.68 electrons, and the two across it 1.66 each on average. These counts move charge from anions to cations, so they compare only between sites with like neighbours, and to about 0.03 electron. So small an imbalance says little about the gradient.", "The remaining notes are on the crystal's structure and ground state.", "Learned potentials relaxed some other structures of this formula and put them higher, and DFT didn't calculate them, so one may still be lower."]}, "run_times": {"this_property": ["r²SCAN single point with electric field gradients (20 atoms, 112 k-points): 5 s on 16 vCPUs (AMD EPYC).", "r²SCAN single point (20 atoms, 112 k-points): 11 s on 16 vCPUs (AMD EPYC).", "Together these used 4.3 vCPU-minutes."]}}